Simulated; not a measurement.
{"formula": "C3H6N10O", "space_group": "P2_1/c", "property": "Bader charges", "method": {"name": "r²SCAN+rVV10, with Bader's analysis of the density", "program": "our DFT code", "known_error": "In our tests on over 100 crystals, our DFT code's and VASP's mean charges of an element differed by 0.01 e in the median, and by about 0.3 e at most, in perchlorates, where our DFT code's match a calculation with all the electrons."}, "notes": ["Sites are numbered by element in the order of the structure's list, and are given only where an element's atoms differ by 0.05 e or more.", "A Bader charge is not an oxidation state: in a salt it's usually smaller, and in an alloy it also counts how the atoms share the space.", "Our own script averages the atoms' charges, and gives any maximum of the density on a bond between two like atoms of a non-metal or metalloid to those atoms."], "caution": "The crystal's structure or ground state is in some doubt; see the notes after the results.", "values": {"mean_charges_e": {"C": 1.53, "H": 0.51, "O": -0.65, "N": -0.7}, "charges_of_unlike_sites_e": {"C1": 1.52, "C2": 1.5, "C3": 1.58, "N1": -0.68, "N2": -0.56, "N3": -0.95, "N4": 0.23, "N5": -0.67, "N6": -0.64, "N7": -0.5, "N8": -0.67, "N9": -1.33, "N10": -1.21}, "mean_basin_volumes_Å3": {"C": 5.2, "H": 2.6, "O": 15.0, "N": 14.3}}, "structure": {"cell": {"a": 3.745, "b": 6.082, "c": 33.763, "beta": 94.14}, "sites": [["C", "4e", 0.0204, 0.1889, 0.4159], ["C", "4e", 0.0436, 0.2022, 0.8549], ["C", "4e", 0.3504, 0.0233, 0.0627], ["H", "4e", 0.3095, 0.2036, 0.1862], ["H", "4e", 0.3255, 0.106, 0.7227], ["H", "4e", 0.3188, 0.7624, 0.7847], ["H", "4e", 0.3729, 0.6917, 0.9334], ["H", "4e", 0.3984, 0.6778, 0.4809], ["H", "4e", 0.4367, 0.5668, 0.8187], ["O", "4e", 0.0941, 0.016, 0.7624], ["N", "4e", 0.0008, 0.5659, 0.677], ["N", "4e", 0.0604, 0.6931, 0.0461], ["N", "4e", 0.0855, 0.6472, 0.6101], ["N", "4e", 0.1211, 0.1498, 0.7913], ["N", "4e", 0.207, 0.038, 0.3977], ["N", "4e", 0.2209, 0.1046, 0.36], ["N", "4e", 0.2439, 0.6422, 0.5351], ["N", "4e", 0.283, 0.0282, 0.1008], ["N", "4e", 0.4605, 0.6842, 0.452], ["N", "4e", 0.4696, 0.1797, 0.7009]], "relaxed_in": "r²SCAN+rVV10", "starting_structure": "a measured one from the Crystallography Open Database"}, "ground_state": {"method": "r²SCAN+rVV10", "program": "our DFT code", "energy_above_hull_meV_per_atom": 357, "magnetic_order": "none"}, "notes_on_the_results": {"notes": ["The remaining notes are on the crystal's structure and ground state.", "Its volume ends 5% smaller than in the measured structure from which it began. The calculation leaves out thermal and zero-point expansion.", "In our tests on crystals of molecules, so narrow a gap in r²SCAN+rVV10 was typically 25 to 40% narrower than HSE06's, which may itself be too narrow."]}, "run_times": {"this_property": ["Our DFT code, r²SCAN+rVV10 single point with Bader charges (80 atoms, 54 k-points): 66 s on 16 vCPUs (Intel Xeon)."]}}